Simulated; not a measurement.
{"formula": "C9H15BN8", "space_group": "P-1", "property": "refractive index and optical absorption", "method": {"name": "r²SCAN+rVV10 by independent particles, moved to HSE06's gap, without excitons, local fields, phonons or spin–orbit coupling", "program": "dft", "known_error": "In our tests on three crystals of molecules or rare-gas atoms the refractive index was 6 to 9% too high, partly because their relaxed cells are denser than the measured ones."}, "notes": ["Local fields, which are strong in a molecule or a molecular ion, would lower the index most along its bonds, and can halve the birefringence.", "The onsets rest on HSE06's gap, which is too narrow in such crystals, and leave out excitons, which lower a real edge and so take back much of that error, or reverse it. In our two tests, that gap lay 0.3 and 0.4 eV above the measured edge of absorption.", "Coordinates of k are in the reciprocal axes of the conventional cell.", "The remaining notes are on the crystal's structure and ground state.", "In a crystal of molecules, the gap in r²SCAN+rVV10 was typically 35 to 45% narrower than by G₀W₀ in our tests."], "values": {"refractive_index_at_long_wavelengths": 1.66, "electronic_permittivity": 2.75, "refractive_index_at_589_nm": 1.68, "refractive_index_at_589_nm_by_polarisation": {"at 17° from a": 1.58, "at 24° from b": 1.7, "at 23° from c": 1.76}, "birefringence_at_long_wavelengths": 0.163, "birefringence_at_589_nm": 0.174, "abbe_number": 40, "onset_of_direct_absorption_at_1_per_μm_eV": 5.92, "onset_above_band_gap_eV": 0.05, "onset_of_direct_absorption_at_10_per_μm_eV": 5.93, "direct_absorption_at_589_nm_per_μm": 0, "efficiency_of_an_ideal_solar_cell_0.5_μm_thick_by_direct_absorption_percent": 0.0}, "structure": {"cell": {"a": 6.949, "b": 8.809, "c": 10.023, "alpha": 83.29, "beta": 88.76, "gamma": 86.66}, "sites": [["C", "2i", 0.0564, 0.3235, 0.2902], ["C", "2i", 0.1048, 0.31, 0.6649], ["C", "2i", 0.155, 0.1557, 0.8902], ["C", "2i", 0.171, 0.4521, 0.1216], ["C", "2i", 0.2383, 0.0153, 0.9335], ["C", "2i", 0.2631, 0.0503, 0.7122], ["C", "2i", 0.2712, 0.93, 0.3287], ["C", "2i", 0.3998, 0.7312, 0.432], ["C", "2i", 0.4086, 0.8043, 0.8199], ["H", "2i", 0.0488, 0.6934, 0.3516], ["H", "2i", 0.0364, 0.7487, 0.6451], ["H", "2i", 0.0842, 0.2414, 0.9455], ["H", "2i", 0.1323, 0.4107, 0.713], ["H", "2i", 0.1832, 0.3148, 0.5694], ["H", "2i", 0.1985, 0.5077, 0.0216], ["H", "2i", 0.2038, 0.0436, 0.3064], ["H", "2i", 0.2575, 0.9538, 0.0327], ["H", "2i", 0.2972, 0.0279, 0.6101], ["H", "2i", 0.3127, 0.7136, 0.8537], ["H", "2i", 0.4608, 0.6455, 0.5078], ["H", "2i", 0.4232, 0.5076, 0.6964], ["H", "2i", 0.4591, 0.7928, 0.718], ["H", "2i", 0.4859, 0.3966, 0.8799], ["H", "2i", 0.5309, 0.7988, 0.887], ["B", "2i", 0.4577, 0.5662, 0.2335], ["N", "2i", 0.0279, 0.3602, 0.1566], ["N", "2i", 0.1729, 0.1751, 0.7525], ["N", "2i", 0.2064, 0.3857, 0.3371], ["N", "2i", 0.2796, 0.4691, 0.2267], ["N", "2i", 0.304, 0.9522, 0.8208], ["N", "2i", 0.313, 0.8404, 0.2337], ["N", "2i", 0.3216, 0.868, 0.4541], ["N", "2i", 0.3969, 0.7115, 0.3017]], "relaxed_in": "r²SCAN+rVV10", "starting_structure": "a measured one from the Crystallography Open Database"}, "ground_state": {"method": "r²SCAN+rVV10", "program": "dft", "energy_above_hull_meV_per_atom": 252, "magnetic_order": "none"}, "notes_on_the_results": {"notes": ["Every transition is moved up by 0.94 eV, which makes the least direct gap 5.92 eV, as in HSE06. The band gap in HSE06 is 5.88 eV, and without phonons nothing is absorbed between the two.", "The transition across r²SCAN+rVV10's least direct gap, at a point near k = (−0.18, 0.1, 0.37), is allowed: its Kane energy 2|p|²/m is 1.09 eV, as a mean over polarisations.", "Some polarisation reaches 1 per μm at 5.92 eV, and at 6.09 eV all of them do, a spread of 0.16 eV. The first polarisation lies at 11° from c and the last at 34° from b, 89° apart.", "Up to 13 eV, the mean ε₂, smoothed by 0.1 eV, has peaks of 1.2 at 6.0 eV, 3.8 at 7.3 eV and 1.9 at 8.3 eV."]}, "run_times": {"this_property": ["HSE06 single point with band energies (66 atoms, 12 k-points, bands at 8 k-points): 52 s on 32 vCPUs (Intel Xeon).", "r²SCAN+rVV10 single point with independent-particle optics (66 atoms, 36 k-points, 246 bands, k·p interpolation between the k-points): 62 s on 16 vCPUs (Intel Xeon).", "r²SCAN+rVV10 single point with independent-particle optics (66 atoms, 36 k-points, 1 k-point for the optics, 104 empty bands): 59 s on 16 vCPUs (Intel Xeon).", "Together these used 60 vCPU-minutes."]}}